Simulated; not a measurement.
{"formula": "CaNi2", "space_group": "Fd-3m", "property": "magnetocrystalline anisotropy and orbital moments", "method": {"name": "r²SCAN with spin–orbit coupling, by second variation with a local stand-in for r²SCAN's exchange–correlation kernel in the spins' response", "program": "dft", "known_error": "We haven't tested its orbital moments against measurements."}, "notes": ["Orbital moments are means over a site's atoms, within atomic spheres, in second variation, and positive where parallel to the atom's spin.", "The finest k-mesh has 432 points, with 61 empty bands and a smearing of 0.1 eV."], "caution": "The crystal's structure or ground state is in some doubt; see the notes after the results.", "values": {"anisotropy_constant_MJ_per_m3": null, "spin_magnetisation_T": 0.1, "orbital_moments_μB": {"spins along a": {"Ni": 0.019}}}, "structure": {"origin_choice": 2, "cell": {"a": 7.12}, "sites": [["Ca", "8a", 0.125, 0.125, 0.125], ["Ni", "16d", 0.5, 0.5, 0.5]], "relaxed_in": "r²SCAN", "starting_structure": "a calculated one from the Materials Project"}, "ground_state": {"method": "r²SCAN", "program": "dft", "energy_above_hull_meV_per_atom": 0, "magnetic_order": "ferromagnetic", "kind_of_order_is_decided_in_this_method": false}, "notes_on_the_results": {"notes": ["Spin–orbit coupling is added to the collinear state by second variation. In r²SCAN the spin moments within atomic spheres are Ni 0.24 μB.", "The crystal and its order are cubic, so to second order in the coupling no direction is favoured. The fourth-order constant that is left isn't calculated. In a metal it is usually some hundredths of a MJ/m³, but can be much more where an atom has a large orbital moment.", "The remaining notes are on the crystal's structure and ground state.", "The magnetic order is undecided, since the lowest states are too close to rank with confidence. DFT often gives a metal weak moments that the real one lacks, so this one's may not be real."]}, "run_times": {"this_property": ["r²SCAN single point with force-theorem magnetic anisotropy (6 atoms, 432 k-points, spin-polarised): 24 s on 4 vCPUs (Intel Xeon)."]}}